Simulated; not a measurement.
{"formula": "Na2ScPaSe4", "space_group": "P2/m", "property": "electric field gradients and quadrupole couplings", "method": {"name": "r²SCAN", "program": "dft", "known_error": "In our tests on 74 crystals, none a known magnet or with a U, 83 quadrupole couplings lay typically 10% from the measured ones, but small ones can be far off, and in four salts with nearly degenerate d orbitals Fe's Mössbauer splittings were mostly 1.6 to 3 times too large."}, "notes": ["The gradients are for atoms at rest. Vzz is the tensor's principal value of largest size. A coupling is the size of eQVzz/h, for the isotope's tabulated quadrupole moment Q (Stone, IAEA, INDC(NDS)-0833, 2021). A site's number counts its element's sites in the structure's order.", "Spin–orbit coupling is left out, which can move the gradients at and beside Pa. In our tests it moved some heavy elements' by next to nothing, and Bi's in Bi₂Se₃ by over half.", "The gradients are those of the magnetic state, whose order, uneven filling of the orbitals or slight distortion can give a site a gradient or an asymmetry that the structure's symmetry forbids. Where it makes a site's atoms differ, the largest is given. An NQR line leaves out the hyperfine field of that order, which would split it.", "The remaining notes are on the crystal's structure and ground state.", "Few compounds of Pa have been made, so a missing competing phase is likelier than usual.", "A partly filled 5f shell has several states in r²SCAN, and a calculation can end in one that is up to 0.1 eV per atom above the lowest, with another gap and another ranking of the magnetic orders.", "r²SCAN puts the filled 5f levels of protactinium too high and the empty ones too low, which can close a gap.", "r²SCAN can give a metal moments that are too large, or that the real one lacks, and can choose the wrong order."], "caution": "Some of these results are doubtful; see the notes after them.", "values": {"sites": {"Na1": {"Vzz_1e21_V_per_m2": -0.22, "asymmetry": 0.92, "Vzz_axis": "at 48° to its shortest bond (to Se)", "isotope": "23Na", "quadrupole_coupling_size_MHz": 0.553, "highest_NQR_line_MHz": 0.313}, "Na2": {"Vzz_1e21_V_per_m2": -0.19, "asymmetry": 0.63, "Vzz_axis": "at 59° to its shortest bond (to Se)", "isotope": "23Na", "quadrupole_coupling_size_MHz": 0.475, "highest_NQR_line_MHz": 0.253}, "Sc": {"Vzz_1e21_V_per_m2": -0.36, "asymmetry": 0.48, "isotope": "45Sc", "quadrupole_coupling_size_MHz": 1.9, "highest_NQR_line_MHz": 0.397}, "Pa": {"Vzz_1e21_V_per_m2": null}, "Se1": {"Vzz_1e21_V_per_m2": -5.03, "asymmetry": 0.18}, "Se2": {"Vzz_1e21_V_per_m2": 5.76, "asymmetry": 0.08}}}, "structure": {"cell": {"a": 7.022, "b": 3.991, "c": 7.383, "beta": 107.86}, "sites": [["Na", "1a", 0, 0, 0], ["Na", "1e", 0.5, 0.5, 0], ["Sc", "1f", 0, 0.5, 0.5], ["Pa", "1g", 0.5, 0, 0.5], ["Se", "2m", 0.2305, 0, 0.7243], ["Se", "2n", 0.2409, 0.5, 0.2633]], "relaxed_in": "r²SCAN", "starting_structure": "a calculated one from the Alexandria database"}, "ground_state": {"method": "r²SCAN", "program": "dft", "energy_above_hull_meV_per_atom": 31, "magnetic_order": "antiferromagnetic"}, "notes_on_the_results": {"notes": ["In 10²¹ V/m², Vzz comes out as +10.9 (asymmetry 0.34) at Pa. That isn't given as a value, since the f shell may be partly filled, and this calculation can't be relied on for which of its orbitals are filled.", "At Sc, Se1 and Se2, a coarser mesh of k-points may change the gradient by up to a quarter, or by 0.04 × 10²¹ V/m² where it is small.", "Where the asymmetry is near 1, Vzz's sign and axis say little.", "The remaining notes are on the crystal's structure and ground state.", "The ground state's moments on protactinium are the spins alone, without the orbital moments that spin–orbit coupling brings. The real moments on protactinium, and their order, may be quite different, or they may vanish.", "Spin–orbit coupling takes the ground state's density of states at the Fermi level from 0.37 to 0.44 per eV per atom."]}, "run_times": {"this_property": ["r²SCAN single point with electric field gradients, 2 runs (16 atoms, spin-polarised): 1.9 min (240 k-points) and 3.6 min (486 k-points) on 16 vCPUs (Intel Xeon)."]}}